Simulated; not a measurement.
{"formula": "Nb7Au", "space_group": "P4/mmm", "property": "optical response and colour of a metal", "method": {"name": "r²SCAN", "program": "dft", "known_error": "In our tests on 21 metals, its reflectance near 633 nm missed the measured one by 4 percentage points in the median, but by 19 to 28 in copper, TiN and AuAl₂, and in an earlier test by 38 in VN."}, "notes": ["The spectrum is that of independent particles, without local fields or spin–orbit coupling. The free electrons' damping isn't calculated, but taken as 0.1 eV. The transitions between bands are smeared by 0.1 eV, and their lifetimes, which would smooth peaks and dips, are left out.", "A reflectance is a flat surface's at normal incidence, and the colour is that of its mirror reflection in daylight. They and ε are means over polarisations. The film is free-standing and has that mean ε, and the sunlight is AM1.5G. The sphere is far smaller than the wavelength, and a value for a range is a mean over photon energy.", "The lowest plasmon is taken as the first energy at which ε₁ rises through zero with an ε₂ under 2, or under 5 if that zero is sharp. The strongest peak of energy loss can lie far higher. Over 8 eV ε₁ often grazes zero, so the plasmon can be many eV wide, and another zero could have counted. Its energy hasn't been tested against measurement."], "values": {"unscreened_plasma_energy_of_free_electrons_eV": 5.34, "least_unscreened_plasma_energy_over_polarisations_eV": 5.26, "polarisation_of_plasmon_and_onset": "none, as they are those of the mean ε", "lowest_plasmon_eV": 11.45, "interband_onset_eV": null, "reflectance_percent": {"450 nm": 56, "550 nm": 65, "633 nm": 67, "650 nm": 67}, "permittivity_at_633_nm": {"ε1": -10, "ε2": 30}, "interband_ε2": {"0.5 eV": 106, "0.75 eV": 71, "1 eV": 60, "1.25 eV": 44, "1.5 eV": 36, "2 eV": 29, "3 eV": 17, "5 eV": 14}, "plasmonic_quality_−ε1/ε2_at_633_nm": 0.34, "colour_CIELAB": {"L*": 84, "a*": -1, "b*": 7, "C*": 8}, "sunlight_absorbed_by_an_opaque_piece_percent": 32, "daylight_through_a_10_nm_film_percent": 17, "width_of_hyperbolic_range_eV": 0.0, "absorption_of_a_small_sphere_in_water_um2_per_um3": {"400 to 700 nm": 13, "700 to 1350 nm": 3.3}, "mean_interband_ε2_from_800_to_2500_nm": 59}, "structure": {"cell": {"a": 6.519, "c": 3.371}, "sites": [["Nb", "1a", 0, 0, 0], ["Nb", "2f", 0, 0.5, 0], ["Nb", "4k", 0.2443, 0.2443, 0.5], ["Au", "1c", 0.5, 0.5, 0]], "relaxed_in": "r²SCAN", "starting_structure": "a guess, made by putting other elements into another crystal's structure, and relaxing or resizing it with learned potentials"}, "ground_state": {"method": "r²SCAN", "program": "dft", "energy_above_hull_meV_per_atom": 0, "magnetic_order": "none"}, "notes_on_the_results": {"notes": ["The free electrons' plasma energy is 5.34 eV (5.3 across c and 5.5 along c). With the transitions between bands, the lowest plasmon lies at 11.45 eV, where the mean ε₁ rises through zero and ε₂, with the free electrons' part, is 1.4.", "The mean ε₂ of the transitions between bands is already over 1 at 0.3 eV, the lowest energy that is looked at, so no onset is given. A clear window, in which it stays under 1 just above the plasmon, is looked for only where the plasmon lies under 5 eV.", "The absorption of a small sphere of it in water has no strong, clear peak between 0.5 and 5 eV, but rises to 35 μm² per μm³ by 5 eV. The sphere's plasmon needs ε₁ near −3.5 and a small ε₂.", "From 3.23 eV to 3.67 eV, ε₁ is negative for one polarisation and positive for another. But to count as hyperbolic it has to be larger in size than ε₂ in both, and no such range is 0.05 eV wide. Within that stretch it comes nearest at 3.44 eV, where ε is −2.8 + 16i across c and 1.2 + 17i along c."]}, "run_times": {"this_property": ["r²SCAN single point with independent-particle optics (8 atoms, 400 k-points, 78 empty bands): 8.1 min on 4 vCPUs (AMD EPYC)."]}}